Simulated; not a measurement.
{"formula": "CaMg6Ga6", "space_group": "Immm", "property": "Bader charges", "method": {"name": "r²SCAN, with Bader's analysis of the density", "program": "our DFT code", "known_error": "In our tests on over 100 crystals, our DFT code's and VASP's mean charges of an element differed by 0.01 e in the median, and by about 0.3 e at most, in perchlorates, where our DFT code's match a calculation with all the electrons."}, "notes": ["Sites are numbered by element in the order of the structure's list, and are given only where an element's atoms differ by 0.05 e or more.", "A Bader charge is not an oxidation state: in a salt it's usually smaller, and in an alloy it also counts how the atoms share the space.", "Our own script averages the atoms' charges, and gives any maximum of the density on a bond between two like atoms of a non-metal or metalloid to those atoms.", "Electrons between the atoms, as in an electride, count as an atom's unless the density has a maximum there."], "structure": {"cell": {"a": 5.497, "b": 9.583, "c": 9.819}, "sites": [["Ca", "2a", 0, 0, 0], ["Mg", "4g", 0, 0.3485, 0], ["Mg", "4i", 0, 0, 0.3515], ["Mg", "4j", 0.5, 0, 0.2002], ["Ga", "4h", 0, 0.2774, 0.5], ["Ga", "8k", 0.25, 0.25, 0.25]], "relaxed_in": "r²SCAN", "starting_structure": "a calculated one from the Alexandria database"}, "values": {"mean_charges_e": {"Ca": 1.31, "Mg": 1.37, "Ga": -1.49}, "charges_of_unlike_sites_e": {"Mg1": 1.28, "Mg2": 1.4, "Mg3": 1.44, "Ga1": -1.41, "Ga2": -1.54}, "mean_basin_volumes_Å3": {"Ca": 16.1, "Mg": 8.4, "Ga": 31.0}, "electrons_outside_the_atoms_per_formula_unit": 0.59}, "ground_state": {"method": "r²SCAN", "program": "our DFT code", "energy_above_hull_meV_per_atom": 83, "magnetic_order": "none"}, "notes_on_the_results": {"notes": ["The density has maxima away from the nuclei, whose 0.59 electrons per formula unit belong to no atom.", "The basins leave out 2% of the cell, where the density is under 0.001 electrons per bohr³ or belongs to no atom."]}, "run_times": {"this_property": ["Our DFT code, r²SCAN single point with Bader charges (13 atoms, 375 k-points): 17 s on 16 vCPUs (AMD EPYC)."]}}